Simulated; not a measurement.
{"formula": "CaCuBi2", "space_group": "P4/nmm", "property": "electric field gradients and quadrupole couplings", "method": {"name": "r²SCAN+rVV10", "program": "dft", "known_error": "In our tests on 74 crystals, 83 quadrupole couplings of various elements lay typically 10% from the measured ones, and within 25% four times in five, though small ones can be far off."}, "notes": ["The gradients are for atoms at rest. Vzz is the tensor's principal value of largest size. A coupling is the size of eQVzz/h, for the isotope's tabulated quadrupole moment Q (Stone, IAEA, INDC(NDS)-0833, 2021, and for Bi arXiv:2503.19488). A site's number counts its element's sites in the structure's order. The gradients are calculated with harder PAW data than usual, which can change the gradients at elements other than Bi by about a tenth.", "Spin–orbit coupling is left out, which can move the gradients at and beside Bi. In our tests it moved some heavy elements' by next to nothing, and Bi's in Bi₂Se₃ by over half."], "caution": "Some of these results are doubtful; see the notes after them.", "structure": {"origin_choice": 2, "cell": {"a": 4.523, "c": 9.883}, "sites": [["Ca", "2c", 0.25, 0.25, 0.2341], ["Cu", "2a", 0.75, 0.25, 0], ["Bi", "2b", 0.75, 0.25, 0.5], ["Bi", "2c", 0.25, 0.25, 0.8477]], "relaxed_in": "r²SCAN+rVV10", "starting_structure": "a calculated one from the Alexandria database"}, "values": {"sites": {"Ca": {"Vzz_1e21_V_per_m2": -0.21, "asymmetry": 0.0, "isotope": "43Ca", "quadrupole_coupling_size_MHz": 0.204, "highest_NQR_line_MHz": 0.044}, "Cu": {"Vzz_1e21_V_per_m2": 0.3, "asymmetry": 0.0, "isotope": "63Cu", "quadrupole_coupling_size_MHz": 1.61, "highest_NQR_line_MHz": 0.805}, "Bi1": {"Vzz_1e21_V_per_m2": -71.1, "asymmetry": 0.0, "Vzz_axis": "along c", "isotope": "209Bi", "quadrupole_coupling_size_MHz": 726, "highest_NQR_line_MHz": 121}, "Bi2": {"Vzz_1e21_V_per_m2": 27.8, "asymmetry": 0.0, "Vzz_axis": "along c", "isotope": "209Bi", "quadrupole_coupling_size_MHz": 284, "highest_NQR_line_MHz": 47.3}}}, "ground_state": {"method": "r²SCAN+rVV10", "program": "dft", "energy_above_hull_meV_per_atom": 74, "magnetic_order": "none"}, "notes_on_the_results": {"notes": ["By Löwdin's projections, Bi1's p orbital along the axis of Vzz holds 1.38 electrons, and the two across it 1.00 each on average; Bi2's p orbital along the axis of Vzz holds 1.21 electrons, and the two across it 1.33 each on average. These counts move charge from anions to cations, so they compare only between sites with like neighbours, and to about 0.03 electron. In our tests such counts followed large changes of a gradient, but not always those of about 10%.", "At Ca and Cu, a coarser mesh of k-points may change the gradient by up to a quarter, or by 0.04 × 10²¹ V/m² where it is small.", "The remaining notes are on the crystal's structure and ground state.", "Spin–orbit coupling takes the ground state's density of states at the Fermi level from 0.39 to 0.47 per eV per atom."]}, "run_times": {"this_property": ["r²SCAN+rVV10 single point with electric field gradients, 2 runs (8 atoms, 800 eV cutoff): 30 s (968 k-points) and 42 s (1,960 k-points) on 16 vCPUs (AMD EPYC).", "r²SCAN+rVV10 single point (8 atoms, 432 k-points): 29 s on 4 vCPUs (AMD EPYC).", "Together these used 21 vCPU-minutes."]}}